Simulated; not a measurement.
{"material": "amorphous SiO₂/largely crystalline HfO₂ with an oxide layer of 50% Ce and 50% Zr", "family": "dipole layers between amorphous silica and largely crystalline hafnia", "design": {"dopant": "Ce", "codopant": "Zr", "share": 50}, "added_cations_1e14_per_cm2": {"Ce": 3.63, "Zr": 3.63}, "method": "Learned potentials made this structure. NEP89 quenched the two films, and PET-MAD relaxed them, and then, with every mass set to 25 u, melted the middle of the stack at 5000 K, held it at 3200 K for 4.5 ps, cooled it to 1400 K in 9 ps and then to 100 K, and relaxed it. r²SCAN at 500 eV (PAW, Γ point, dipole correction) then relaxed it for up to 12 steps, towards 0.12 eV/Å. Atoms tagged 0 stayed where the potentials put them, and those tagged 2 moved as one body. The undoped stacks' and crystalline oxides' values were calculated beforehand in the DFT code, with the same PAW files. A threshold shift is the vacuum step of a blank, which is the same stack with a layer of HfO₂, less this stack's.", "check_against_measurements": "This method missed its check: for six elements, differences between mean shifts were 0.32 V off, where 0.25 was allowed and predicting no change gives 0.44. That supports a large change's direction, and not its size. The other quantities are unchecked. No measured shift was compared for Ce. No measured shift was compared for Zr.", "limits": "There is no silicon channel, gate metal or fixed charge, and the layer was put at the interface by hand. The potentials have no explicit long-range electrostatics. PET-MAD's energies favour large dipoles more than r²SCAN's do, so it probably exaggerates differences between layers. The slab's free faces can set its gap. The melt's height is fixed by an assumed volume for each oxide, which the added thickness mostly repeats.", "note": "This is one small glass. Its step scatters from glass to glass by 0.6 to 1.2 V, depending on the layer, so only the mean of many is a prediction. A state's shares are as the DFT code divides it among the atoms, and another division would give other shares.", "zero_of_the_shifts": "The blank only adds HfO₂ to HfO₂, which should shift nothing, yet its vacuum step lies 0.26 ± 0.05 V from that of the stack with no layer, for an unknown cause. So the zero of these shifts is unsure by about that much, and those from the blank were mostly more negative than the measured ones.", "threshold_shift_of_all_cells_V": {"mean": -0.404, "standard_error": 0.06, "cells": 124, "mean_from_the_stack_with_no_layer": -0.144}, "r2SCAN": {"vacuum_step_hafnia_less_silica_eV": -1.148, "slab_gap_eV": 1.781, "highest_filled_state_shares": {"O": 0.92, "Si": 0.02, "Hf": 0.01, "Zr": 0.01, "Ce": 0.04}, "lowest_empty_state_shares": {"O": 0.04, "Si": 0.0, "Hf": 0.0, "Zr": 0.0, "Ce": 0.95}, "threshold_shift_V": 0.132, "largest_force_left_eV_per_angstrom": 0.095, "dopants": {"Ce": {"effective_coordination_number": 5.07, "oxygen_bond_angstrom": 2.2, "share_of_its_oxygens_on_Si": 0.43, "share_of_its_oxygens_on_Hf": 0.61}, "Zr": {"effective_coordination_number": 5.05, "oxygen_bond_angstrom": 2.064, "share_of_its_oxygens_on_Si": 0.26, "share_of_its_oxygens_on_Hf": 0.68}}, "Si_O_Si_bridges": 41, "oxygens_on_one_Si": 14, "O_O_bonds": 0}, "structure_from_the_learned_potentials": {"cell_angstrom": [10.5, 10.5, 30.0], "elements": "O Si O O O Si Si Si Si O O Si O O O O Si O O O O O O Si O Si O O O O O Si O O O O Si O O Si O O Si O Si Si O O O Si Si Si Si O Si Si O Si O O O Si Si O O O O O O O O O O Hf O O O Hf Hf Hf O O O Hf O O O O Hf Hf Hf Hf O Hf Hf O O O O O Hf Hf O O O Hf Hf Hf O O O O O O O Hf O O O O O O O Hf O O Hf Hf Hf O O Hf O O O O Hf O O O O O O Hf O O Zr Ce Zr O O Ce O O Ce O O O Zr O O Ce O O O O Zr O", "tags": "100111011111110000011000110101110111101010111000010100011101000001110001222211122121211111112122112221212221222211121112211212122111221122112212111111111111111111111111", "positions_angstrom": [[5.269, 9.765, 12.097], [4.524, 10.298, 6.108], [1.972, 4.996, 6.654], [3.545, 0.013, 10.26], [1.341, 3.982, 10.236], [3.378, 2.448, 13.131], [3.104, 3.962, 7.224], [8.328, 6.822, 11.485], [5.79, 8.474, 11.259], [2.485, 6.542, 10.478], [6.147, 5.078, 13.192], [3.721, 8.443, 16.168], [3.304, 0.858, 12.902], [6.97, 3.543, 11.093], [4.598, 0.019, 7.746], [3.506, 0.895, 5.445], [0.924, 6.164, 7.119], [7.426, 4.479, 6.501], [9.435, 8.549, 8.818], [10.016, 3.484, 12.131], [7.348, 8.151, 11.564], [1.912, 10.171, 7.049], [0.801, 6.593, 8.688], [9.848, 1.529, 6.452], [2.437, 7.885, 17.037], [6.29, 3.587, 12.604], [3.828, 8.836, 5.884], [0.729, 1.395, 10.878], [4.62, 3.964, 6.557], [6.356, 5.954, 15.929], [3.843, 4.821, 11.262], [0.111, 7.797, 9.596], [3.237, 8.404, 8.402], [7.229, 9.55, 18.742], [5.692, 0.506, 15.527], [2.495, 6.383, 13.051], [3.696, 10.18, 11.887], [7.57, 10.186, 7.701], [10.336, 9.868, 12.438], [2.565, 8.672, 6.928], [9.611, 5.759, 15.798], [9.697, 3.078, 6.859], [0.846, 2.942, 11.414], [4.906, 7.204, 11.918], [3.488, 6.351, 11.808], [2.15, 1.126, 6.328], [9.974, 0.565, 7.765], [9.91, 5.659, 6.735], [6.497, 2.114, 7.088], [2.663, 4.912, 10.105], [7.138, 0.727, 6.518], [10.48, 10.444, 10.951], [8.919, 4.444, 7.207], [8.658, 4.427, 8.825], [4.135, 9.626, 9.031], [7.3, 4.482, 9.784], [5.401, 8.779, 9.71], [1.834, 3.508, 15.607], [6.092, 4.233, 8.703], [2.749, 8.954, 12.261], [2.488, 2.455, 7.223], [8.942, 10.105, 8.583], [6.124, 3.7, 7.16], [1.508, 7.546, 6.445], [8.492, 1.073, 5.673], [7.465, 5.955, 10.425], [9.061, 0.138, 10.12], [9.868, 7.124, 10.901], [3.309, 4.565, 8.689], [6.03, 0.002, 5.572], [0.724, 1.404, 5.595], [2.106, 3.071, 12.424], [3.717, 2.729, 22.738], [5.467, 3.845, 23.019], [0.22, 5.255, 22.537], [5.46, 5.216, 24.488], [1.913, 6.663, 20.573], [5.371, 2.808, 19.078], [9.022, 8.278, 18.954], [7.22, 1.262, 24.128], [7.217, 0.006, 22.546], [3.628, 9.46, 18.955], [1.966, 10.466, 24.5], [7.943, 5.697, 16.947], [7.214, 7.979, 22.729], [8.106, 3.774, 16.01], [3.733, 1.577, 18.726], [0.25, 9.376, 18.914], [2.013, 8.122, 19.134], [3.677, 0.273, 20.451], [0.276, 5.494, 20.348], [1.915, 2.867, 19.073], [3.705, 5.256, 22.537], [9.058, 2.848, 19.268], [8.97, 3.844, 23.022], [8.964, 5.219, 24.489], [1.939, 4.12, 20.843], [8.176, 0.607, 16.149], [8.972, 10.466, 24.498], [5.467, 10.467, 24.502], [5.464, 9.097, 23.029], [3.704, 5.492, 20.393], [3.714, 0.005, 22.545], [4.103, 7.487, 14.939], [0.219, 2.729, 22.739], [3.71, 6.507, 24.122], [1.967, 3.846, 23.025], [0.214, 0.266, 20.414], [0.219, 0.007, 22.541], [0.213, 7.981, 22.732], [5.471, 2.409, 24.548], [1.959, 7.66, 24.552], [3.675, 4.099, 18.93], [5.41, 6.72, 20.709], [5.499, 9.393, 20.835], [3.718, 1.26, 24.128], [0.687, 7.897, 14.849], [9.172, 6.78, 20.346], [5.484, 4.103, 20.759], [1.97, 2.409, 24.555], [5.465, 7.657, 24.55], [9.077, 4.121, 20.88], [1.98, 1.422, 20.569], [7.212, 6.51, 24.118], [7.269, 1.877, 18.962], [7.21, 5.255, 22.533], [7.039, 2.108, 15.656], [8.965, 9.097, 23.025], [0.219, 1.258, 24.129], [0.357, 6.877, 18.404], [5.161, 8.674, 17.01], [7.23, 0.325, 20.393], [7.221, 2.73, 22.735], [8.96, 7.659, 24.549], [5.415, 1.396, 20.582], [0.158, 1.655, 18.866], [1.963, 9.097, 23.026], [3.712, 7.98, 22.738], [5.544, 2.653, 16.996], [0.249, 4.165, 18.837], [1.964, 5.217, 24.499], [8.968, 2.41, 24.555], [7.734, 4.402, 18.558], [0.213, 6.511, 24.122], [8.982, 1.422, 20.747], [0.449, 3.277, 14.836], [0.853, 6.626, 16.349], [9.241, 4.25, 14.007], [5.837, 6.811, 14.26], [2.044, 2.623, 16.963], [3.756, 6.912, 18.932], [0.955, 8.009, 12.851], [7.27, 2.762, 13.67], [3.133, 2.813, 14.733], [3.894, 1.156, 16.434], [3.135, 9.89, 15.711], [4.87, 2.818, 12.694], [6.925, 8.41, 14.599], [7.152, 9.392, 16.275], [1.951, 9.376, 20.886], [7.066, 6.942, 18.642], [7.237, 5.628, 20.38], [0.852, 9.145, 10.217], [2.006, 5.071, 15.944], [8.902, 9.412, 20.792], [8.706, 6.21, 12.922], [5.37, 8.164, 19.148], [8.572, 7.984, 16.975]]}, "structure_after_r2SCAN": {"cell_angstrom": [10.5, 10.5, 30.0], "elements": "O Si O O O Si Si Si Si O O Si O O O O Si O O O O O O Si O Si O O O O O Si O O O O Si O O Si O O Si O Si Si O O O Si Si Si Si O Si Si O Si O O O Si Si O O O O O O O O O O Hf O O O Hf Hf Hf O O O Hf O O O O Hf Hf Hf Hf O Hf Hf O O O O O Hf Hf O O O Hf Hf Hf O O O O O O O Hf O O O O O O O Hf O O Hf Hf Hf O O Hf O O O O Hf O O O O O O Hf O O Zr Ce Zr O O Ce O O Ce O O O Zr O O Ce O O O O Zr O", "tags": "100111011111110000011000110101110111101010111000010100011101000001110001222211122121211111112122112221212221222211121112211212122111221122112212111111111111111111111111", "positions_angstrom": [[5.349, 9.708, 12.07], [4.524, 10.298, 6.108], [1.972, 4.996, 6.654], [3.592, 0.024, 10.272], [1.39, 3.971, 10.214], [3.598, 2.341, 12.999], [3.104, 3.962, 7.224], [8.316, 6.772, 11.441], [5.812, 8.42, 11.206], [2.522, 6.527, 10.508], [6.127, 4.869, 13.094], [4.291, 8.23, 16.032], [3.43, 0.736, 12.976], [7.161, 3.445, 11.031], [4.598, 0.019, 7.746], [3.506, 0.895, 5.445], [0.924, 6.164, 7.119], [7.426, 4.479, 6.501], [9.435, 8.549, 8.818], [10.191, 3.346, 12.099], [7.376, 8.122, 11.521], [1.912, 10.171, 7.049], [0.801, 6.593, 8.688], [9.848, 1.529, 6.452], [2.99, 7.661, 16.88], [6.465, 3.413, 12.528], [3.828, 8.836, 5.884], [0.824, 1.331, 10.729], [4.62, 3.964, 6.557], [6.962, 5.714, 15.699], [3.854, 4.789, 11.307], [0.093, 7.771, 9.6], [3.237, 8.404, 8.402], [7.788, 9.323, 18.605], [6.167, 0.318, 15.47], [2.519, 6.392, 13.092], [3.783, 10.119, 11.878], [7.57, 10.186, 7.701], [10.411, 9.942, 12.44], [2.565, 8.672, 6.928], [10.078, 5.603, 15.606], [9.697, 3.078, 6.859], [1.001, 2.838, 11.321], [4.977, 7.134, 11.848], [3.527, 6.333, 11.85], [2.15, 1.126, 6.328], [9.974, 0.565, 7.765], [9.91, 5.659, 6.735], [6.497, 2.114, 7.088], [2.71, 4.912, 10.122], [7.138, 0.727, 6.518], [10.515, 10.428, 10.92], [8.919, 4.444, 7.207], [8.658, 4.427, 8.825], [4.135, 9.626, 9.031], [7.315, 4.452, 9.762], [5.411, 8.762, 9.671], [2.222, 3.434, 15.506], [6.092, 4.233, 8.703], [2.84, 8.876, 12.176], [2.488, 2.455, 7.223], [8.942, 10.105, 8.583], [6.124, 3.7, 7.16], [1.508, 7.546, 6.445], [8.492, 1.073, 5.673], [7.423, 5.936, 10.386], [9.078, 0.125, 10.125], [9.86, 7.068, 10.904], [3.309, 4.565, 8.689], [6.03, 0.002, 5.572], [0.724, 1.404, 5.595], [2.304, 2.89, 12.272], [4.269, 2.508, 22.59], [6.019, 3.624, 22.871], [0.772, 5.035, 22.389], [6.012, 4.995, 24.34], [2.452, 6.446, 20.433], [5.881, 2.583, 18.926], [9.598, 8.062, 18.852], [7.772, 1.042, 23.981], [7.769, -0.215, 22.399], [4.182, 9.223, 18.823], [2.518, 10.245, 24.353], [8.454, 5.546, 16.846], [7.766, 7.759, 22.582], [8.645, 3.532, 15.918], [4.246, 1.347, 18.53], [0.808, 9.17, 18.776], [2.576, 7.9, 19.0], [4.216, 0.053, 20.298], [0.812, 5.273, 20.22], [2.447, 2.663, 18.938], [4.257, 5.035, 22.39], [9.594, 2.63, 19.118], [9.522, 3.623, 22.874], [9.515, 4.998, 24.341], [2.48, 3.904, 20.697], [8.681, 0.418, 16.018], [9.524, 10.246, 24.351], [6.019, 10.246, 24.354], [6.016, 8.876, 22.881], [4.243, 5.276, 20.25], [4.266, -0.216, 22.397], [4.675, 7.307, 14.777], [0.771, 2.508, 22.592], [4.262, 6.286, 23.975], [2.519, 3.626, 22.878], [0.764, 0.059, 20.271], [0.77, -0.214, 22.393], [0.765, 7.76, 22.585], [6.023, 2.188, 24.401], [2.511, 7.439, 24.404], [4.208, 3.88, 18.789], [5.943, 6.508, 20.58], [6.058, 9.182, 20.691], [4.27, 1.039, 23.981], [0.958, 7.995, 14.877], [9.706, 6.552, 20.208], [6.024, 3.88, 20.6], [2.522, 2.188, 24.408], [6.017, 7.436, 24.403], [9.62, 3.894, 20.736], [2.53, 1.21, 20.427], [7.764, 6.289, 23.97], [7.794, 1.659, 18.8], [7.762, 5.034, 22.385], [7.496, 1.899, 15.564], [9.517, 8.876, 22.877], [0.771, 1.037, 23.981], [0.888, 6.684, 18.278], [5.717, 8.405, 16.891], [7.765, 0.107, 20.242], [7.773, 2.509, 22.587], [9.512, 7.438, 24.402], [5.942, 1.179, 20.422], [0.701, 1.44, 18.728], [2.515, 8.876, 22.878], [4.264, 7.759, 22.591], [6.024, 2.514, 16.845], [0.782, 3.96, 18.701], [2.516, 4.996, 24.352], [9.52, 2.189, 24.408], [8.29, 4.2, 18.422], [0.765, 6.29, 23.975], [9.517, 1.202, 20.588], [0.845, 3.155, 14.733], [1.271, 6.587, 16.228], [9.573, 4.101, 13.984], [6.415, 6.635, 14.063], [2.504, 2.507, 16.822], [4.298, 6.678, 18.787], [1.016, 8.073, 12.859], [7.483, 2.667, 13.612], [3.505, 2.82, 14.573], [4.329, 1.058, 16.208], [3.698, 9.696, 15.635], [5.084, 2.561, 12.441], [7.482, 8.278, 14.522], [7.695, 9.193, 16.192], [2.501, 9.159, 20.738], [7.569, 6.706, 18.481], [7.763, 5.396, 20.243], [0.851, 9.093, 10.235], [2.386, 4.989, 15.847], [9.457, 9.198, 20.654], [8.525, 6.133, 12.901], [5.906, 7.938, 19.017], [9.154, 7.737, 16.873]]}, "run_times": ["melt and quench of 2 cells with the learned potential PET-MAD, 64 runs (168 atoms): 3,961 to 6,236 s each on 4 vCPUs (AMD EPYC, Intel Xeon).", "r²SCAN relaxation, 126 runs (168 atoms): 419 to 7,261 s each on 16 vCPUs (AMD EPYC, Intel Xeon).", "HSE06 single point, 4 runs (168 atoms): 572 to 2,660 s each on 16 vCPUs (AMD EPYC, Intel Xeon).", "r²SCAN relaxation, with no result as it passed its time limit: 21,604 s on 16 vCPUs (AMD EPYC)."]}